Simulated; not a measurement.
{"series": "β-Hydride elimination from NHiPr in MMe2(NHiPr), in the gas", "what_changes": "the central atom, M", "about": "These values are gathered from the members' own records, and the series may have further members that aren't given here. A pair of members is compared in the methods that have both. The methods disagree on it if two put it in opposite orders, each by more than any stated margin, and it's otherwise too close to tell if one is within that margin. Signs are counted likewise. A percentage is null where the mean size is within the margin. Agreement between methods doesn't show that they're right.", "quantities": [{"quantity": "the reaction's enthalpy at 298 K, in kJ/mol", "methods_and_checks": ["Single points, in Gaussian bases, on PBE0-D3(BJ) structures, with shared vibrational and spin–orbit terms. CCSD(T) is in a triple-zeta basis, with MP2's correction to quadruple zeta. A member may never have been made. The check that follows covers only the members that are marked as within it. On 16 measured enthalpies of reductive elimination (of H2, CH4, SiH4 or a halogen, mostly from groups 13 and 14), ωB97M-V is off by a mean of 11 kJ/mol (3.7%), and passes the marks that were set beforehand."], "members": [{"member": "BMe2(NHiPr)", "ωB97M-V": 215.1, "PBE0-D3(BJ)": 223.4, "r²SCAN-D4": 214.5, "ωB97M(2)": 217.8, "CCSD(T)": 215.6}, {"member": "AlMe2(NHiPr)", "ωB97M-V": 174.5, "PBE0-D3(BJ)": 179.9, "r²SCAN-D4": 177.0, "ωB97M(2)": 175.6, "CCSD(T)": 176.2}, {"member": "GaMe2(NHiPr)", "ωB97M-V": 126.1, "PBE0-D3(BJ)": 133.8, "r²SCAN-D4": 129.1, "ωB97M(2)": 132.4, "CCSD(T)": 134.0}, {"member": "InMe2(NHiPr)", "ωB97M-V": 94.2, "PBE0-D3(BJ)": 101.5, "r²SCAN-D4": 97.6, "ωB97M(2)": 101.4, "CCSD(T)": 101.9}], "agreement": {"margin": 4.0, "all methods": {"on_each_member's_sign": {"agree": 4, "disagree": 0}, "on_each_pair's_order": {"agree": 6, "disagree": 0}}, "PBE0-D3(BJ) against ωB97M-V": {"on_each_member's_sign": {"agree": 4, "disagree": 0}, "on_each_pair's_order": {"agree": 6, "disagree": 0}, "mean_difference": 7.18, "mean_absolute_difference_as_percent_of_the_mean_size": 4.7, "mean_absolute_difference_in_changes_between_members_as_percent_of_their_mean_size": 2.2}, "r²SCAN-D4 against ωB97M-V": {"on_each_member's_sign": {"agree": 4, "disagree": 0}, "on_each_pair's_order": {"agree": 6, "disagree": 0}, "mean_difference": 2.07, "mean_absolute_difference_as_percent_of_the_mean_size": 1.6, "mean_absolute_difference_in_changes_between_members_as_percent_of_their_mean_size": 3.0}, "ωB97M(2) against ωB97M-V": {"on_each_member's_sign": {"agree": 4, "disagree": 0}, "on_each_pair's_order": {"agree": 6, "disagree": 0}, "mean_difference": 4.33, "mean_absolute_difference_as_percent_of_the_mean_size": 2.8, "mean_absolute_difference_in_changes_between_members_as_percent_of_their_mean_size": 5.3}, "CCSD(T) against ωB97M-V": {"on_each_member's_sign": {"agree": 4, "disagree": 0}, "on_each_pair's_order": {"agree": 6, "disagree": 0}, "mean_difference": 4.45, "mean_absolute_difference_as_percent_of_the_mean_size": 2.9, "mean_absolute_difference_in_changes_between_members_as_percent_of_their_mean_size": 6.9}}}, {"quantity": "the saddle point's enthalpy over the separate reactants at 298 K, in kJ/mol", "methods_and_checks": ["Single points, in Gaussian bases, on PBE0-D3(BJ) structures, with shared vibrational and spin–orbit terms. CCSD(T) is in a triple-zeta basis, with MP2's correction to quadruple zeta. A member may never have been made. The check that follows covers only the members that are marked as within it. A check on 9 measured activation energies (of β-hydride elimination from alkyls of B, Al and Ga, and of the decay of SiH4, Si2H6 and GeH4) missed its marks, as only 5 gave a saddle in PBE0. With ωB97M-V added for such saddles, 9 of the same cases give one, and ωB97M-V is off by a mean of 10 kJ/mol (6.3%), and most on Si2H6, whose saddle lies under its products. Its changes between like molecules are 83% off, and too few are clear for a verdict."], "members": [{"member": "BMe2(NHiPr)", "ωB97M-V": 216.8, "PBE0-D3(BJ)": 214.2, "r²SCAN-D4": 205.9, "ωB97M(2)": 219.8, "CCSD(T)": 220.2}, {"member": "AlMe2(NHiPr)", "note": "In enthalpy the saddle lies below the separate products, so parting those takes more than this barrier.", "ωB97M-V": 134.7, "PBE0-D3(BJ)": 127.6, "r²SCAN-D4": 116.6, "ωB97M(2)": 139.0, "CCSD(T)": 140.3}, {"member": "GaMe2(NHiPr)", "ωB97M-V": 138.2, "PBE0-D3(BJ)": 133.4, "r²SCAN-D4": 120.9, "ωB97M(2)": 140.8, "CCSD(T)": 140.7}, {"member": "InMe2(NHiPr)", "ωB97M-V": 118.8, "PBE0-D3(BJ)": 115.1, "r²SCAN-D4": 101.8, "ωB97M(2)": 121.2, "CCSD(T)": 121.0}], "agreement": {"margin": 4.0, "all methods": {"on_each_member's_sign": {"agree": 4, "disagree": 0}, "on_each_pair's_order": {"agree": 5, "disagree": 0, "too_close_to_tell": 1}}, "PBE0-D3(BJ) against ωB97M-V": {"on_each_member's_sign": {"agree": 4, "disagree": 0}, "on_each_pair's_order": {"agree": 5, "disagree": 0, "too_close_to_tell": 1}, "mean_difference": -4.55, "mean_absolute_difference_as_percent_of_the_mean_size": 3.0, "mean_absolute_difference_in_changes_between_members_as_percent_of_their_mean_size": 4.9}, "r²SCAN-D4 against ωB97M-V": {"on_each_member's_sign": {"agree": 4, "disagree": 0}, "on_each_pair's_order": {"agree": 5, "disagree": 0, "too_close_to_tell": 1}, "mean_difference": -15.8, "mean_absolute_difference_as_percent_of_the_mean_size": 10.4, "mean_absolute_difference_in_changes_between_members_as_percent_of_their_mean_size": 7.4}, "ωB97M(2) against ωB97M-V": {"on_each_member's_sign": {"agree": 4, "disagree": 0}, "on_each_pair's_order": {"agree": 5, "disagree": 0, "too_close_to_tell": 1}, "mean_difference": 3.08, "mean_absolute_difference_as_percent_of_the_mean_size": 2.0, "mean_absolute_difference_in_changes_between_members_as_percent_of_their_mean_size": 2.1}, "CCSD(T) against ωB97M-V": {"on_each_member's_sign": {"agree": 4, "disagree": 0}, "on_each_pair's_order": {"agree": 5, "disagree": 0, "too_close_to_tell": 1}, "mean_difference": 3.43, "mean_absolute_difference_as_percent_of_the_mean_size": 2.3, "mean_absolute_difference_in_changes_between_members_as_percent_of_their_mean_size": 3.7}}}]}